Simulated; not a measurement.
{"fragment": "cyclo[CH(SiH)CHCHCHCH]", "formula": "SiC5H6", "face": "Ti₅Si₃(0001)", "about": "Part of a network of reactions for the thermal atomic layer deposition of Ti5Si3 on itself. The slab was cut from the crystal at rev-vdW-DF2's lattice (a = 7.444, c = 5.105 Å), and is 7.7 Å thick, with its lowest 53% of atoms held and Si and Ti outermost. In rev-vdW-DF2 it had the lowest surface energy of 13 endings of 3 low-index faces that aren't polar, each in its smallest cell, at chemical potentials midway between those of the film's equilibria with its two neighbouring solids. It's a magnet in rev-vdW-DF2, with up to 0.3 μB on an atom, and the learned potentials that proposed its structures take no spin. In rev-vdW-DF2's tests of this slab with Cl, CO and an adatom, a finer k-mesh than the energies' moved an energy of adsorption by up to 0.005 eV (0.2%), and more held layers by 0.08 eV (3.8%), where the percentages are of those energies' mean size. The moments lie in the slab's held underside, and the calculated crystal has none. They vary by a few μB a cell with the method and the k-mesh, at little cost in energy. r²SCAN+rVV10 would make the clean slab a stronger magnet, and 10 meV an atom lower than without spin, but that state isn't used.", "method": "Plane-wave PAW DFT. rev-vdW-DF2 made the structures and vibrations, from starts that learned potentials proposed, and r²SCAN+rVV10, optB88-vdW and RPBE are single points on those structures. optB88-vdW is close kin to rev-vdW-DF2, so their agreement shows little, and RPBE has no dispersion, so it binds large fragments too weakly. A star marks what is adsorbed. Each fragment is alone in its cell on a clean face, where a film that grows is crowded and rough. Energies are electronic, with no zero-point energy unless they say so. The slab is Ti54Si36, with its lowest 48 atoms held, in a cell of 1.44 nm² by 25 Å, with a dipole correction. Its k-mesh is 2×2 shifted for structures and 3×3 shifted for energies, which are extrapolated from a Gaussian smearing of 0.2 eV. Each energy had a search for lower electronic states. rev-vdW-DF2's also tested for a magnet, and the other methods have spin only where it found one. Free molecules and solids were relaxed in rev-vdW-DF2 too, in cells and meshes of their own, and each method has one cutoff for them and the slab. Atoms count as bonded within 1.22 times the sum of their covalent radii plus 0.1 Å, and hollows of different stacking aren't told apart. Wavenumbers are with the slab held still, so by the reduced mass the stretch of a bond to one of its atoms is too low, by up to about half where that atom is much the lighter.", "search": "The learned potential PET-MAD relaxed 112 starts, which were made by docking it at random sites. It then tried 96 changes to the lowest. Another learned potential relaxed 144 more starts. DFT relaxed 6 of the proposed structures. Its state came from none of those searches' starts, but from a second search or a saddle's descent.", "known_errors": ["Against 9 binding energies of H, O and small molecules on Ru, Rh and Ir, derived from measurements, the mean absolute error was 0.33 eV (29% of the mean size) in rev-vdW-DF2, 0.49 (43%) in r²SCAN+rVV10, 0.33 (29%) in optB88-vdW and 0.29 (25%) in RPBE. In rev-vdW-DF2, all of them were too strong. RPBE's error is mostly that of NH₃ and two alkanes, which it binds too weakly or not at all. In rev-vdW-DF2, 7 differences between them of over 0.2 eV (0.61 on average) were 25% off, and 100% had the right sign. So rev-vdW-DF2 missed our pass mark (0.2 eV and 25%, with differences under 50% off and 85% right in sign). Trends between faces are barely tested. No measured case had a halogen, a precursor or a large ligand, or was on Mo or a compound.", "A random 75 early fragments were searched again, about three times as hard and from another seed. In rev-vdW-DF2 that found a state over 0.1 eV lower (3% of a mean formation energy) in 6 of them, by at most 0.8 eV. The larger ones among them had had about 50 to 65 starts on PET-MAD, where later ones have 112."], "first_starts_that_became_something_else_on_PET-MAD": {"[CH]1[CH][CH]2[SiH][CH]2[CH]1*": 18, "cyclo[CH(Si)CHCHCHCH]* + H*": 3, "(Cp)* + SiH*": 3, "[C]1[CH][CH][CH]2[SiH][CH]12* + H*": 1, "others": 4}, "formation_energy_eV": {"reaction": "SiH4(g) + 5 CH4(g) → cyclo[CH(SiH)CHCHCHCH]* + 9 H2(g)", "rev-vdW-DF2": 3.94, "r²SCAN+rVV10": 4.66, "optB88-vdW": 4.15, "RPBE": 6.22, "range": "2.28 eV, 48% of their mean size (0.72 eV without RPBE)", "signs": "agree"}, "in_rev-vdW-DF2": {"bonded": "Si to 1 Si and 3 Ti; H to 1 Ti; C to 1 Ti (×2); C to 3 Ti", "bonds_to_the_slab_Å": {"Si1–Si(s)": [2.35], "Si1–Ti(s)": [2.53, 2.71, 3.15], "H2–Ti(s)": [1.97], "C7–Ti(s)": [2.28], "C9–Ti(s)": [2.38, 2.47, 2.49], "C11–Ti(s)": [2.13]}, "own_bonds_Å": {"Si1–H2": 1.63, "Si1–C3": 1.98, "C3–C5": 1.49, "C5–C7": 1.37, "C7–C9": 1.5, "C3–C11": 1.52, "C9–C11": 1.51}, "bader_charge_e": -1.14, "bader_charges_e": {"Si1": 0.87, "C3": -0.52, "C5": -0.04, "C7": -0.21, "C9": -0.44, "C11": -0.29}, "work_function_eV": {"clean": 4.54, "with_it": 4.1}, "d_band_centre_of_the_bonded_atoms_when_clean_eV": 1.0, "moment_of_the_cell_μB": {"clean": 2.07, "with_it": 1.26}, "largest_move_of_a_slab_atom_Å": 0.43, "wavenumbers_cm-1": "125 131 175 197 255 273 307 311 425 501 537 604 670 710 722 778 856 869 873 931 981 1006 1040 1065 1099 1114 1186 1214 1297 1449 1460 2661 2923 3012 3039 3104", "poses_and_their_eV_above_it_on_the_structures_mesh": [["Si to 1 Si and 3 Ti; H to 1 Ti; C to 1 Ti (×2); C to 3 Ti", 0.0], ["Si to 3 Ti; H to 1 Ti", 0.03], ["Si to 3 Si and 2 Ti; H to 1 Ti; C to 1 Ti (×2); C to 2 Ti; C to 1 Si and 1 Ti", 0.25], ["Si to 2 Si and 2 Ti; H to 1 Ti; C to 1 Ti (×2); C to 3 Ti; C to 1 Si and 2 Ti", 0.28], ["Si to 2 Si and 2 Ti; H to 1 Ti; C to 1 Si and 2 Ti; C to 3 Ti; C to 1 Ti (×2)", 0.28]], "structure_Å": "Si1 0.00 0.00 1.28; H2 0.55 -1.46 1.74; C3 -1.49 0.25 2.57; H4 -1.07 0.50 3.56; C5 -2.35 -0.96 2.62; H6 -2.03 -1.92 3.01; C7 -3.62 -0.68 2.18; H8 -4.48 -1.36 2.31; C9 -3.70 0.69 1.59; H10 -4.62 1.26 1.91; C11 -2.38 1.32 1.94; H12 -2.39 2.30 2.41; Ti(s) 0.49 0.71 -1.10; Ti(s) 1.00 -2.14 -0.05; Ti(s) -2.34 1.50 -0.18; Si(s) -1.35 -0.93 -0.41; Ti(s) -3.82 -1.16 -0.04; Ti(s) -5.30 1.51 -0.14"}, "doubts": ["Some of these results are doubtful; see the notes after them."], "notes_on_the_results": {"doubts": ["It has no spin in r²SCAN+rVV10, which would make the slab a stronger magnet. Its energy includes rev-vdW-DF2's change with spin less the clean slab's, of -0.03 eV.", "It had the program's warning on its electronic state: unconfirmed state.", "In DFT 1 of its 6 starts didn't stay whole, and the lowest of those became (Cp)* + SiH*, so this minimum may be a high and short-lived one, whose energy is no guide to how strongly the face binds it."]}, "run_times": ["a search for a fragment's poses with the learned potential PET-MAD (102 atoms): 1,027 s on 16 vCPUs (Intel Xeon).", "relaxations with a learned potential, and not DFT (102 atoms): 27 s on one shared H100.", "rev-vdW-DF2 relaxation of a slab, 7 runs (90 to 102 atoms): 360 to 2,306 s each on 16 vCPUs (AMD EPYC, Intel Xeon).", "rev-vdW-DF2 single point on a slab, with a search for lower electronic states, 4 runs (90 to 102 atoms): 38 to 9,352 s each on 16 vCPUs (AMD EPYC, Intel Xeon).", "r²SCAN+rVV10 single point on a slab, with a search for lower electronic states, 2 runs (90 to 102 atoms): 334 to 385 s each on 16 vCPUs (Intel Xeon).", "optB88-vdW single point on a slab, with a search for lower electronic states (90 atoms): 889 s on 16 vCPUs (AMD EPYC).", "RPBE single point on a slab, with a search for lower electronic states (90 atoms): 1,175 s on 16 vCPUs (AMD EPYC).", "rev-vdW-DF2 single point on a slab, with a search for lower electronic states, 2 runs (102 atoms): 2,191 to 3,544 s each on 32 vCPUs (Intel Xeon).", "rev-vdW-DF2 force constants of an adsorbate by finite differences in the DFT code, 2 runs (102 atoms): 2,477 to 2,700 s each on 16 vCPUs (Intel Xeon).", "optB88-vdW single point on a slab, with a search for lower electronic states (102 atoms): 648 s on 32 vCPUs (AMD EPYC).", "RPBE single point on a slab, with a search for lower electronic states (102 atoms): 1,092 s on 32 vCPUs (Intel Xeon)."]}